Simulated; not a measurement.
{"series": "HfO2 with 2 La on cation sites and 2 X on cation sites, in a cell of 32 formula units, stress-free", "what_changes": "the element X", "about": "These values are gathered from the members' own records, and the series may have further members that aren't given here. A pair of members is compared in the methods that have both. The methods disagree on it if two put it in opposite orders, each by more than any stated margin, and it's otherwise too close to tell if one is within that margin. Signs are counted likewise. A percentage is null where the mean size is within the margin. Agreement between methods doesn't show that they're right.", "quantities": [{"quantity": "the monoclinic (P2₁/c) phase's energy over the polar phase's, in meV per formula unit", "methods_and_checks": ["DFT, from structures that the learned potential PET-MAD proposed. Each semilocal functional has its own relaxations, and any other method is a single point on those of r²SCAN+rVV10. The nearest checks against measurements follow, for r²SCAN+rVV10. The tetragonal phase's energy over the monoclinic's at 0 K, against the heats of that change in hot HfO2 and ZrO2: 28% too high on 2 values (mark 30%); the change is 98% off. This missed our marks. Whether the dopants with which one lab found a high remanent polarisation (Y, La, Sr, Ba, Nd, Sm and Er) favour polar over monoclinic HfO2, at 6.25%, more than those with a low one (Al, Ga, In, Mg, Co and Ni): 42 of 42 pairs go the right way. This met our marks. The order within either group wasn't tested. Which way HfO2's phases move with more Y, Sr, Ba, Mg or Ce, against experiment: 5 of 6 go the right way. This met our marks. The wrong one is Mg's."], "members": [{"member": "Nb", "r²SCAN+rVV10": -22.5, "r²SCAN": -39.6, "PBEsol": -39.6, "LDA": -27.3, "HSE06": -47.8}, {"member": "Ta", "r²SCAN+rVV10": -23.7, "r²SCAN": -41.0, "PBEsol": -40.7, "LDA": -28.3, "HSE06": -49.3}, {"member": "V", "r²SCAN+rVV10": -25.0, "r²SCAN": -40.9, "PBEsol": -38.6, "LDA": -27.6, "HSE06": -51.0}, {"member": "P", "note": "The polar phase isn't kept in PBEsol. Its own record lists a doubt. The cell that is listed as the polar phase is strongly distorted, and lies 25% of the way to the tetragonal phase.", "r²SCAN": -47.0, "LDA": -37.4, "HSE06": -56.5}]}, {"quantity": "the tetragonal (P4₂/nmc) phase's energy over the polar phase's, in meV per formula unit", "methods_and_checks": ["DFT, from structures that the learned potential PET-MAD proposed. Each semilocal functional has its own relaxations, and any other method is a single point on those of r²SCAN+rVV10. The nearest checks against measurements follow, for r²SCAN+rVV10. The tetragonal phase's energy over the monoclinic's at 0 K, against the heats of that change in hot HfO2 and ZrO2: 28% too high on 2 values (mark 30%); the change is 98% off. This missed our marks. Whether the dopants with which one lab found a high remanent polarisation (Y, La, Sr, Ba, Nd, Sm and Er) favour polar over monoclinic HfO2, at 6.25%, more than those with a low one (Al, Ga, In, Mg, Co and Ni): 42 of 42 pairs go the right way. This met our marks. The order within either group wasn't tested. Which way HfO2's phases move with more Y, Sr, Ba, Mg or Ce, against experiment: 5 of 6 go the right way. This met our marks. The wrong one is Mg's."], "members": [{"member": "Nb", "note": "Its own record lists a doubt. The cell that is listed as tetragonal is so only on average. It has distorted with the cell's own period, and only 64% of the Hf and Zr that could have eight bonds keep them. An undistorted tetragonal phase would lie higher.", "r²SCAN+rVV10": 38.3, "r²SCAN": 37.5, "PBEsol": 34.8, "LDA": 31.1, "HSE06": 32.1}, {"member": "Ta", "note": "Its own record lists a doubt. The cell that is listed as tetragonal is so only on average. It has distorted with the cell's own period, and only 46% of the Hf and Zr that could have eight bonds keep them. An undistorted tetragonal phase would lie higher.", "r²SCAN+rVV10": 42.9, "r²SCAN": 41.4, "PBEsol": 37.7, "LDA": 34.4, "HSE06": 38.3}, {"member": "V", "note": "Its own record lists a doubt. The cell that is listed as tetragonal is so only on average. It has distorted with the cell's own period, and only 57% of the Hf and Zr that could have eight bonds keep them. An undistorted tetragonal phase would lie higher.", "r²SCAN+rVV10": -20.8, "r²SCAN": -19.0, "PBEsol": -17.8, "LDA": -22.6, "HSE06": -26.4}, {"member": "P", "note": "The polar phase isn't kept in PBEsol. Its own record lists a doubt. The cell that is listed as the polar phase is strongly distorted, and lies 25% of the way to the tetragonal phase. The cell that is listed as tetragonal is so only on average. It has distorted with the cell's own period, and only 54% of the Hf and Zr that could have eight bonds keep them. An undistorted tetragonal phase would lie higher.", "r²SCAN": -79.2, "LDA": -91.8, "HSE06": -80.4}]}, {"quantity": "the polar phase's gap, in eV", "methods_and_checks": ["DFT, from structures that the learned potential PET-MAD proposed. Each semilocal functional has its own relaxations, and any other method is a single point on those of r²SCAN+rVV10. The gap counts a defect's level. The nearest checks against measurements follow. The HSE06 gap, against a film of Hf0.5Zr0.5O2: 6% too high on 1 value (mark 10%). This met our marks."], "members": [{"member": "Nb", "r²SCAN+rVV10": 3.48, "r²SCAN": 3.49, "PBEsol": 3.08, "LDA": 3.09, "HSE06": 4.59}, {"member": "Ta", "r²SCAN+rVV10": 4.16, "r²SCAN": 4.17, "PBEsol": 3.67, "LDA": 3.65, "HSE06": 5.31}, {"member": "V", "r²SCAN+rVV10": 2.03, "r²SCAN": 2.09, "PBEsol": 1.78, "LDA": 1.73, "HSE06": 3.2}, {"member": "P", "note": "The polar phase isn't kept in PBEsol. Its own record lists a doubt. The cell that is listed as the polar phase is strongly distorted, and lies 25% of the way to the tetragonal phase.", "r²SCAN+rVV10": 4.7, "r²SCAN": 4.76, "LDA": 4.11, "HSE06": 5.86}], "agreement": {"margin": 0.03, "all methods": {"on_each_member's_sign": {"agree": 4, "disagree": 0}, "on_each_pair's_order": {"agree": 6, "disagree": 0}}, "r²SCAN against r²SCAN+rVV10": {"on_each_member's_sign": {"agree": 4, "disagree": 0}, "on_each_pair's_order": {"agree": 6, "disagree": 0}, "mean_difference": 0.035, "mean_absolute_difference_as_percent_of_the_mean_size": 1.0, "mean_absolute_difference_in_changes_between_members_as_percent_of_their_mean_size": 2.3}, "LDA against r²SCAN+rVV10": {"on_each_member's_sign": {"agree": 4, "disagree": 0}, "on_each_pair's_order": {"agree": 6, "disagree": 0}, "mean_difference": -0.448, "mean_absolute_difference_as_percent_of_the_mean_size": 12.5, "mean_absolute_difference_in_changes_between_members_as_percent_of_their_mean_size": 11.4}, "HSE06 against r²SCAN+rVV10": {"on_each_member's_sign": {"agree": 4, "disagree": 0}, "on_each_pair's_order": {"agree": 6, "disagree": 0}, "mean_difference": 1.15, "mean_absolute_difference_as_percent_of_the_mean_size": 31.9, "mean_absolute_difference_in_changes_between_members_as_percent_of_their_mean_size": 2.2}, "PBEsol against r²SCAN+rVV10": {"on_each_member's_sign": {"agree": 3, "disagree": 0}, "on_each_pair's_order": {"agree": 3, "disagree": 0}, "mean_difference": -0.38, "mean_absolute_difference_as_percent_of_the_mean_size": 11.8, "mean_absolute_difference_in_changes_between_members_as_percent_of_their_mean_size": 11.3}}}, {"quantity": "the barrier to uniform reversal by the tetragonal structure, in meV per formula unit", "methods_and_checks": ["DFT, from structures that the learned potential PET-MAD proposed. Each semilocal functional has its own relaxations, and any other method is a single point on those of r²SCAN+rVV10. A barrier is its top over the starting state, so it leaves out the larger climb from any lower structure on the way. Barriers have no measured values. The nearest checks against measurements follow, for r²SCAN+rVV10. The steepest slope of a uniform reversal's energy against its polarisation, on the route where it's least, against the coercive fields along c of (111) HfO2 films with Ce, Y or Zr: 7.7 times as large on 5 values (mark 50%). This missed our marks. Films switch by nuclei and moving walls."], "members": [{"member": "Nb", "r²SCAN+rVV10": 54.7, "r²SCAN": 51.8, "PBEsol": 50.8, "LDA": 48.8, "HSE06": 46.8}, {"member": "Ta", "r²SCAN+rVV10": 59.2, "r²SCAN": 56.7, "PBEsol": 54.6, "LDA": 54.4, "HSE06": 53.3}, {"member": "V", "r²SCAN+rVV10": 17.5, "r²SCAN": 14.0, "PBEsol": 19.0, "LDA": 23.7, "HSE06": 10.4}, {"member": "P", "note": "The polar phase isn't kept in PBEsol. Its own record lists a doubt. The cell that is listed as the polar phase is strongly distorted, and lies 25% of the way to the tetragonal phase.", "r²SCAN": 49.3, "LDA": 40.7, "HSE06": 48.8}]}, {"quantity": "the barrier to uniform reversal across the cation planes, in meV per formula unit", "methods_and_checks": ["DFT, from structures that the learned potential PET-MAD proposed. Each semilocal functional has its own relaxations, and any other method is a single point on those of r²SCAN+rVV10. A barrier is its top over the starting state, so it leaves out the larger climb from any lower structure on the way. Barriers have no measured values. The nearest checks against measurements follow, for r²SCAN+rVV10. The steepest slope of a uniform reversal's energy against its polarisation, on the route where it's least, against the coercive fields along c of (111) HfO2 films with Ce, Y or Zr: 7.7 times as large on 5 values (mark 50%). This missed our marks. Films switch by nuclei and moving walls."], "members": [{"member": "Nb", "r²SCAN+rVV10": 146.6, "r²SCAN": 158.6, "PBEsol": 147.3, "LDA": 145.2, "HSE06": 174.2}, {"member": "Ta", "r²SCAN+rVV10": 150.2, "r²SCAN": 162.1, "PBEsol": 151.1, "LDA": 148.8, "HSE06": 178.9}, {"member": "V", "r²SCAN+rVV10": 128.4, "r²SCAN": 145.5, "PBEsol": 128.4, "LDA": 121.9, "HSE06": 164.2}, {"member": "P", "note": "No value, as the reversed state distorted past our own limits for counting it as that phase, or changed its variant."}], "agreement": {"margin": 2.0, "all methods": {"on_each_member's_sign": {"agree": 3, "disagree": 0}, "on_each_pair's_order": {"agree": 3, "disagree": 0}}, "r²SCAN against r²SCAN+rVV10": {"on_each_member's_sign": {"agree": 3, "disagree": 0}, "on_each_pair's_order": {"agree": 3, "disagree": 0}, "mean_difference": 13.7, "mean_absolute_difference_as_percent_of_the_mean_size": 9.6, "mean_absolute_difference_in_changes_between_members_as_percent_of_their_mean_size": 23.9}, "PBEsol against r²SCAN+rVV10": {"on_each_member's_sign": {"agree": 3, "disagree": 0}, "on_each_pair's_order": {"agree": 3, "disagree": 0}, "mean_difference": 0.533, "mean_absolute_difference_as_percent_of_the_mean_size": 0.4, "mean_absolute_difference_in_changes_between_members_as_percent_of_their_mean_size": 4.1}, "LDA against r²SCAN+rVV10": {"on_each_member's_sign": {"agree": 3, "disagree": 0}, "on_each_pair's_order": {"agree": 3, "disagree": 0}, "mean_difference": -3.1, "mean_absolute_difference_as_percent_of_the_mean_size": 2.2, "mean_absolute_difference_in_changes_between_members_as_percent_of_their_mean_size": 23.4}, "HSE06 against r²SCAN+rVV10": {"on_each_member's_sign": {"agree": 3, "disagree": 0}, "on_each_pair's_order": {"agree": 3, "disagree": 0}, "mean_difference": 30.7, "mean_absolute_difference_as_percent_of_the_mean_size": 21.7, "mean_absolute_difference_in_changes_between_members_as_percent_of_their_mean_size": 37.6}}}, {"quantity": "the barrier on the lowest free path found, in meV per formula unit", "methods_and_checks": ["DFT, from structures that the learned potential PET-MAD proposed. Each semilocal functional has its own relaxations, and any other method is a single point on those of r²SCAN+rVV10. A barrier is its top over the starting state, so it leaves out the larger climb from any lower structure on the way. On a free path the rows of atoms needn't reverse in step, so its barrier depends on the cell's size. The main method is r²SCAN+rVV10. The other methods have only the saddle that is highest in the main one. Barriers have no measured values. The nearest checks against measurements follow, for r²SCAN+rVV10. The steepest slope of a uniform reversal's energy against its polarisation, on the route where it's least, against the coercive fields along c of (111) HfO2 films with Ce, Y or Zr: 7.7 times as large on 5 values (mark 50%). This missed our marks. Films switch by nuclei and moving walls."], "members": [{"member": "Nb", "r²SCAN+rVV10": 43.5, "r²SCAN": 41.0, "PBEsol": 40.4, "LDA": 40.9}, {"member": "Ta", "note": "Its own record lists a doubt. r²SCAN+rVV10 found no saddle near the free path's top, which was only relaxed across PET-MAD's path, and wasn't relaxed in other functionals."}, {"member": "V", "note": "Its own record lists a doubt. In PET-MAD the free path passes through a structure 14 meV per formula unit below both polar states. The barrier that is given counts from the start, and the climb out of that structure is larger. The structure found as the free path's top lies no higher than an end of its path in r²SCAN (-21.5 meV per formula unit) and HSE06 (-1.2 meV per formula unit), so it's no top there, and isn't given as a barrier.", "r²SCAN+rVV10": 5.8, "PBEsol": 8.2, "LDA": 8.5}, {"member": "P", "note": "The polar phase isn't kept in PBEsol. Not every route had a reversed state to search towards. Its own record lists a doubt. The cell that is listed as the polar phase is strongly distorted, and lies 25% of the way to the tetragonal phase.", "r²SCAN": 24.3, "LDA": 13.4, "HSE06": 26.5}]}, {"quantity": "the polarisation that reverses by the tetragonal structure, in μC/cm²", "methods_and_checks": ["DFT, from structures that the learned potential PET-MAD proposed. Each semilocal functional has its own relaxations, and any other method is a single point on those of r²SCAN+rVV10. The nearest checks against measurements follow, for r²SCAN+rVV10. The polarisation by the tetragonal route, against spontaneous ones inferred from Y-doped HfO2 films: 12% off on 3 values (mark 20%). This met our marks. That polarisation, against √3 times the remanent one of (111) HfO2 films with Ce, Y or Zr: 2.1 times as large on 5 values (mark 20%); the changes are 46% off; 2 of 2 go the right way. This missed our marks. A remanent value counts only the part of a film that is polar and switches."], "members": [{"member": "Nb", "r²SCAN+rVV10": 52.3, "r²SCAN": 49.9, "PBEsol": 52.3, "LDA": 54.9}, {"member": "Ta", "r²SCAN+rVV10": 52.1, "r²SCAN": 49.8, "PBEsol": 52.2, "LDA": 54.7}, {"member": "V", "r²SCAN+rVV10": 43.7, "r²SCAN": 39.6, "PBEsol": 44.3, "LDA": 48.6}, {"member": "P", "note": "The polar phase isn't kept in PBEsol. Its own record lists a doubt. The cell that is listed as the polar phase is strongly distorted, and lies 25% of the way to the tetragonal phase.", "r²SCAN": 34.0, "LDA": 38.1}]}, {"quantity": "the polarisation that reverses across the cation planes, in μC/cm²", "methods_and_checks": ["DFT, from structures that the learned potential PET-MAD proposed. Each semilocal functional has its own relaxations, and any other method is a single point on those of r²SCAN+rVV10. The nearest checks against measurements follow, for r²SCAN+rVV10. The polarisation by the tetragonal route, against spontaneous ones inferred from Y-doped HfO2 films: 12% off on 3 values (mark 20%). This met our marks. That polarisation, against √3 times the remanent one of (111) HfO2 films with Ce, Y or Zr: 2.1 times as large on 5 values (mark 20%); the changes are 46% off; 2 of 2 go the right way. This missed our marks. A remanent value counts only the part of a film that is polar and switches."], "members": [{"member": "Nb", "r²SCAN+rVV10": 68.0, "r²SCAN": 69.7, "PBEsol": 68.1, "LDA": 67.7}, {"member": "Ta", "r²SCAN+rVV10": 68.2, "r²SCAN": 69.8, "PBEsol": 68.3, "LDA": 67.9}, {"member": "V", "r²SCAN+rVV10": 78.2, "r²SCAN": 80.9, "PBEsol": 77.8, "LDA": 73.2}, {"member": "P", "note": "No value, as the reversed state distorted past our own limits for counting it as that phase, or changed its variant."}], "agreement": {"margin": 0.3, "all methods": {"on_each_member's_sign": {"agree": 3, "disagree": 0}, "on_each_pair's_order": {"agree": 2, "disagree": 0, "too_close_to_tell": 1}}, "r²SCAN against r²SCAN+rVV10": {"on_each_member's_sign": {"agree": 3, "disagree": 0}, "on_each_pair's_order": {"agree": 2, "disagree": 0, "too_close_to_tell": 1}, "mean_difference": 2.0, "mean_absolute_difference_as_percent_of_the_mean_size": 2.8, "mean_absolute_difference_in_changes_between_members_as_percent_of_their_mean_size": 10.8}, "PBEsol against r²SCAN+rVV10": {"on_each_member's_sign": {"agree": 3, "disagree": 0}, "on_each_pair's_order": {"agree": 2, "disagree": 0, "too_close_to_tell": 1}, "mean_difference": -0.0667, "mean_absolute_difference_as_percent_of_the_mean_size": 0.3, "mean_absolute_difference_in_changes_between_members_as_percent_of_their_mean_size": 4.9}, "LDA against r²SCAN+rVV10": {"on_each_member's_sign": {"agree": 3, "disagree": 0}, "on_each_pair's_order": {"agree": 2, "disagree": 0, "too_close_to_tell": 1}, "mean_difference": -1.87, "mean_absolute_difference_as_percent_of_the_mean_size": 2.6, "mean_absolute_difference_in_changes_between_members_as_percent_of_their_mean_size": 46.1}}}]}